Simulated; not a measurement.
{"formula": "DyHI2", "space_group": "R3m", "property": "relaxed structure and formation energy", "method": {"name": "r²SCAN+rVV10", "program": "our DFT code", "known_error": "On layered crystals in our tests, it missed measured formation enthalpies by 0.08 eV per atom and volumes by 1.9% on average. Its competing phases and elements may have used any of our builds. Put on one zero, their energies agreed within 0.13 meV per atom in nine of ten, but about one magnetic run in fifty ended in another state."}, "notes": ["A learned potential took the relaxation's first steps, and DFT finished it. No distortion of lower symmetry was looked for, except any that an order of spins or orbitals brings, so the crystal may be unstable against one.", "The values with spin–orbit coupling rest on a further run, with no atom moved. All the others leave it out. In our tests on six compounds, our DFT code and VASP differed by 0.01 eV per atom on average in the coupling's effect on the formation energy.", "The hull is built from a list of measured and predicted phases of these elements, in the same method. Most of those were relaxed by a learned potential and then loosely by DFT, which in a few left the potential's cell as it was.", "The formation energy leaves out zero-point energy, which matters with so much hydrogen.", "A label such as I1 counts that element's sites, in the structure's order.", "Dy is calculated as trivalent, with its 4f electrons held in the core, so their moment and levels are left out. Its PAW file is pslibrary's, regenerated with an added f projector that was set by agreement with VASP.", "Holding 4f in the core leaves false steps in formation energy from one lanthanide to the next. The energy above the hull mostly cancels these steps. A frozen 4f shell overstates the lanthanides' contraction. In our r²SCAN tests against measured cells, insulators' volumes were typically 2% too large with Pr or Nd and 1 to 2% too small with Dy to Tm, against 0.5% too large with Y, La or Lu.", "The gap in r²SCAN+rVV10 is usually too narrow, but the 4f levels that are left out, above all Pr's and Tb's, can really lie inside a wide gap, and make the real one narrower still.", "With spin–orbit coupling a gap in r²SCAN+rVV10 is usually too narrow, so it needn't be nearer the real one than the gap without.", "Its values with spin–orbit coupling are our DFT code's without it, plus the changes that VASP finds in r²SCAN, since our DFT code can't add it with our PAW files that hold 4f electrons in the core."], "structure": {"cell": {"a": 3.969, "c": 23.123}, "sites": [["Dy", "3a", 0, 0, 0], ["H", "3a", 0, 0, 0.3333], ["I", "3a", 0, 0, 0.5756], ["I", "3a", 0, 0, 0.7576]], "relaxed_in": "r²SCAN+rVV10", "before_relaxation": {"source": "a calculated one from the Alexandria database", "space_group": "Cm", "cell": {"a": 6.928, "b": 3.999, "c": 8.549, "beta": 105.03}, "sites": [["Dy", "2a", 0, 0, 0], ["H", "2a", 0.3333, 0, 0], ["I", "2a", 0.5848, 0, 0.7442], ["I", "2a", 0.7486, 0, 0.2559]]}}, "values": {"formation_energy_eV_per_atom": -1.403, "energy_above_hull_meV_per_atom": 0, "band_gap_eV": 3.2, "gap_is_direct": false, "least_direct_gap_eV": 3.56, "density_g_per_cm3": 6.59, "volume_Å3_per_atom": 26.28, "magnetic_order_without_4f_moments": "none", "formation_energy_with_spin_orbit_eV_per_atom": -1.385, "band_gap_with_spin_orbit_eV": 3.03, "least_direct_gap_with_spin_orbit_eV": 3.38, "dimensions_of_bonding": 2, "is_polar": true, "nearest_neighbours_Å": {"Dy–H": 2.29, "Dy–I": 3.11}, "neighbours": {"Dy": "3 H at 2.29 Å and 6 I at 3.11 Å [DyH₃I₆ tricapped trigonal prism]", "H": "3 Dy at 2.29 Å", "I1": "3 Dy at 3.11 Å", "I2": "3 Dy at 3.11 Å"}, "shortest_distances_of_other_pairs_Å": {"Dy–Dy": 3.97}, "lowest_mixture_of_other_formulas": [{"formula": "DyI3", "space_group": "R-3", "share_of_atoms": 0.667, "formation_energy_eV_per_atom": -1.617, "structure_is_by_analogy": true}, {"formula": "DyH3", "space_group": "P-3c1", "share_of_atoms": 0.333, "formation_energy_eV_per_atom": -0.751, "structure_is_from": "the Materials Project"}], "energy_above_that_mixture_meV_per_atom": -74}, "notes_on_the_results": {"notes": ["The crystal's relaxation began in space group Cm with 4 atoms in the primitive cell, and ended within 0.03 Å of the higher symmetry of space group R3m.", "Through its 3 H and 6 I, Dy shares faces with 6 Dy.", "The strongest bonds, judged by their lengths, form layers, and the shortest contact between those is I–I at 4.18 Å.", "The formation energy is relative to hcp Dy (taken without spin, though weak 5d moments would lower that metal by about 20 meV per atom in r²SCAN with 4f frozen), H₂ molecules and solid I₂.", "Another structure of this formula, one from OQMD in space group P6_3/mmc, lies 1 meV per atom above the crystal, which counts as a tie, and has nearly the same volume.", "No moments survive from a start with parallel spins.", "The band gap is indirect, from a point near k = (0.02, 0.02, 1.5) to a point near k = (0.13, 0.13, 0). The least direct gap lies at the zone-boundary point k = (0, 0, 1.5). Here k is in the reciprocal axes of the conventional cell.", "In VASP's r²SCAN, the gap with spin–orbit coupling is 3.06 eV, against 3.24 eV without it. Its band edges weren't searched for again with spin–orbit coupling, so its gap with that may be too wide."]}, "run_times": {"relaxation_and_ground_state": ["The learned potential PET-OMat, first guess at the structure, which DFT may not use (4 atoms): 10 s on 4 vCPUs (AMD EPYC).", "Our DFT code, r²SCAN+rVV10 single point (4 atoms, 100 k-points, spin-polarised): 15 s on 4 vCPUs (Intel Xeon).", "Our DFT code, r²SCAN+rVV10 relaxation (4 atoms, 100 k-points, 6 steps): 27 s on 4 vCPUs (Intel Xeon).", "Our DFT code, r²SCAN+rVV10 relaxation (4 atoms, 400 k-points, 2 steps): 11 s on 16 vCPUs (Intel Xeon).", "Our DFT code, r²SCAN+rVV10 single point with band energies, 4 runs (4 atoms, 100 k-points): from 8 s (bands at 5 k-points) to 18 s (bands at 170 k-points) on 4 vCPUs (Intel Xeon), summing to 46 s."]}}